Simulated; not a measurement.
{"formula": "KMgIrH6", "space_group": "P312", "property": "relaxed structure and formation energy", "method": {"name": "r²SCAN", "program": "dft", "known_error": "On compounds other than oxides and halides in our tests, it missed measured formation enthalpies by 0.06 eV per atom and volumes by 1.6% on average. Its competing phases and elements may have used any of our builds. Put on one zero, their energies agreed within 0.13 meV per atom in nine of ten, but about one magnetic run in fifty ended in another state."}, "notes": ["A learned potential took the relaxation's first steps, and DFT finished it. No distortion of lower symmetry was looked for, except any that an order of spins or orbitals brings, so the crystal may be unstable against one.", "The values with spin–orbit coupling rest on a further run, with no atom moved. All the others leave it out.", "The hull is built from a list of measured and predicted phases of these elements, in the same method. Most of those were relaxed by a learned potential and then loosely by DFT, which in a few left the potential's cell as it was.", "In our tests the cohesive energies of 22 transition metals missed by 0.4 eV per atom on average, and a compound carries its elements' errors in proportion.", "The formation energy leaves out zero-point energy, which matters with so much hydrogen.", "The formation energy is relative to bcc K, hcp Mg, fcc Ir and H₂ molecules.", "Our list of phases has no other structure of this formula, so none was compared.", "The gap in r²SCAN is typically 20 to 30% too narrow, by our tests.", "With spin–orbit coupling a gap in r²SCAN is usually too narrow, so it needn't be nearer the real one than the gap without."], "values": {"formation_energy_eV_per_atom": -0.438, "energy_above_hull_meV_per_atom": 0, "cohesive_energy_eV_per_atom": 3.07, "band_gap_eV": 3.7, "gap_is_direct": false, "least_direct_gap_eV": 3.71, "density_g_per_cm3": 3.82, "volume_Å3_per_atom": 12.64, "magnetic_order": "none", "formation_energy_with_spin_orbit_eV_per_atom": -0.436, "band_gap_with_spin_orbit_eV": 3.31, "least_direct_gap_with_spin_orbit_eV": 3.31, "dimensions_of_bonding": 3, "is_polar": false, "nearest_neighbours_Å": {"Ir–H": 1.66, "Mg–H": 2.04, "K–H": 2.55}, "neighbours": {"K": "6 H at 2.55 Å", "Mg": "6 H at 2.04 Å [MgH₆ octahedron, angles 74 to 97°]", "Ir": "6 H at 1.66 Å [IrH₆ octahedron, angles 86 to 95°]", "H": "1 Ir at 1.66 Å, 1 Mg at 2.04 Å and 1 K at 2.55 Å"}, "shortest_distances_of_other_pairs_Å": {"Mg–Ir": 2.75, "K–Mg": 3.99, "K–Ir": 3.99}, "lowest_mixture_of_other_formulas": [{"formula": "Mg3Ir2H12", "space_group": "Cm", "share_of_atoms": 0.63, "formation_energy_eV_per_atom": -0.403, "structure_is_by_analogy": true}, {"formula": "K3IrH6", "space_group": "Fm-3m", "share_of_atoms": 0.37, "formation_energy_eV_per_atom": -0.468, "structure_is_from": "OQMD"}], "energy_above_that_mixture_meV_per_atom": -11}, "structure": {"cell": {"a": 4.764, "c": 5.791}, "sites": [["K", "1a", 0, 0, 0], ["Mg", "1d", "1/3", "2/3", 0.5], ["Ir", "1f", "2/3", "1/3", 0.5], ["H", "6l", 0.3876, 0.0612, 0.6756]], "relaxed_in": "r²SCAN", "before_relaxation": {"source": "a calculated one from the Alexandria database", "space_group": "P312", "cell": {"a": 4.771, "c": 5.756}, "sites": [["K", "1a", 0, 0, 0], ["Mg", "1d", "1/3", "2/3", 0.5], ["Ir", "1f", "2/3", "1/3", 0.5], ["H", "6l", 0.3888, 0.0604, 0.6805]]}}, "notes_on_the_results": {"notes": ["Through its 6 H, Mg shares edges with 3 Ir. Through its 6 H, Ir shares edges with 3 Mg. That count leaves out K.", "The relaxed crystal is itself among the listed phases, one from Alexandria.", "No moments survive from a start with parallel spins.", "The band gap is indirect, from a point near k = (0.67, −0.33, 0.11) to a point near k = (0.67, −0.33, 0.41). The least direct gap lies at a point near k = (0.67, −0.33, 0.41). Here k is in the reciprocal axes of the conventional cell."]}, "run_times": {"relaxation_and_ground_state": ["The learned potential PET-MAD, first guess at the structure, which DFT may not use (9 atoms): 11 s on 4 vCPUs (AMD EPYC).", "r²SCAN single point, 3 runs (9 atoms): from 5 s (81 k-points, spin-polarised) to 12 s (448 k-points) on 4 vCPUs (Intel Xeon), summing to 26 s.", "r²SCAN relaxation (9 atoms, 81 k-points, 6 steps): 7 s on 4 vCPUs (Intel Xeon).", "r²SCAN single point with band energies, 2 runs (9 atoms, 81 k-points): 8 s (bands at 33 k-points) and 10 s (bands at 89 k-points) on 4 vCPUs (Intel Xeon).", "r²SCAN+SOC single point with band energies (9 atoms, 4×4×4 k-mesh, bands at 11 k-points): 19 s on 4 vCPUs (Intel Xeon).", "r²SCAN+SOC single point with band energies (9 atoms, 4×4×4 k-mesh, with a search for the band edges over many further k-points): 4 s on 16 vCPUs (Intel Xeon).", "Together these used 6.5 vCPU-minutes."]}}